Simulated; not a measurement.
{"subject": "Diffusion of one Cu adatom on Al(111) with Ni in a quarter of its top layer", "series": ["Adatoms on Al(111) with Ni in a quarter of its top layer, in which the adatom changes", "Cu adatoms on Al(111), with a solute in a quarter of its top layer, in which the solute changes"], "method": {"r²SCAN+rVV10": "Plane-wave PAW in the DFT code, with a cutoff of 510 eV (the middle of a smooth one), 3 × 3 k-points centred on Γ, Gaussian smearing of 0.15 eV extrapolated to zero, and a dipole correction. Sites and saddles were run without spin, unless a test of each found a lower magnetic state. Each site and saddle is converged to 0.03 eV/Å on DFT's own forces, and each saddle's DFT curvature along its path is negative or nearly zero, unless a doubt says otherwise. Forces had an SCF tolerance of 1e-6 eV an atom, which is looser than the default. Each energy had the default, and the program's search for lower electronic states.", "PBEsol": "Converged in the same way at its own lattice constant (+0.6%), with a cutoff of 420 eV. r²SCAN+rVV10's points didn't give its barriers, so it had a search of its own, from those paths.", "RPBE": "Converged in the same way at its own lattice constant (+1.9%), with a cutoff of 420 eV. r²SCAN+rVV10's points didn't give its barriers, so it had a search of its own, from those paths.", "search": "The learned potential PET-OMat-S v1.0.0 and then PET-OMAD-S v1.0.0, corrected to this case's 5 r²SCAN+rVV10 points, proposed the structures. From 9 unlike places it found 0 sites and traced 0 paths between sites. Exchange with the surface's atoms isn't covered. Every energy here is DFT's, but which sites a saddle joins, and the stability of each point in other directions, rest on that corrected potential.", "left_out": "The energies have no zero-point or thermal part, and no spin–orbit coupling. The cell is neutral, and the surface has no defects but those named."}, "known_errors": ["No measurement on a strained, capped, alloyed or partly covered metal was compared. Against 87 measured barriers on flat faces, mostly of metals, r²SCAN+rVV10's median error is 26% (0.08 eV), more often too high than too low, which misses our mark of 20%. Between cases that share an adatom or a substrate and differ by over 0.1 eV, it has the right order in 169 of 186 pairs, with a mean error of 47% of the mean difference. The measurements have errors too, and those of different laboratories sometimes differ severalfold. On the 67 that all three have, the median errors are 25% in r²SCAN+rVV10, 26% in PBEsol and 19% in RPBE.", "Against 26 measured adsorption energies of metal atoms, nearly all on metals, r²SCAN+rVV10's median error is 26% (0.53 eV; always guessing the measured median gives 15%), and it binds too strongly in 21. That misses our mark of 10%.", "A harder search from other starts, begun on another potential, was made for 24 random cases of this sort. It changed none of 31 barriers by over 0.03 eV, and 2 more had a value in only one of the searches. Rearranged structures are only met by chance, and it met one over 0.1 eV below the usual search's lowest in 1 of those cases. In one its lowest site was 1.6 eV (20%) higher.", "In 15 random cases on flat metals, two more layers with a finer k-mesh and more vacuum changed barriers by a mean of 0.01 eV (2% of their mean size) and at most 0.03 eV, and adsorption energies by a mean of 0.04 eV (1% or less of their mean size) and at most 0.14 eV. In 1 case the larger cell gave no barrier. In one more the two cells' lowest sites were unlike structures, 2.8 eV apart.", "In 11 random cases on flat metals, a wider cell changed barriers by a mean of 0.01 eV (3% of their mean size) and at most 0.07 eV, and adsorption energies by a mean of 0.04 eV (1% of their mean size) and at most 0.11 eV. In one more the two cells' lowest sites were unlike structures, 1.1 eV apart."], "meanings": "An adsorption energy is from the clean slab and the free atom, and is negative where the atom binds. A barrier for hopping is the highest saddle on the lowest route that was found from the adatom's lowest site to a copy of it, less that site's energy. A structure counts as rearranged, and not as a site, if an atom of the slab has left its place, or if the adatom lies over 2 Å below where it would touch the slab from above (by covalent radii). In an exchange the adatom takes a surface atom's place, and that atom becomes the adatom. Its barrier also counts from the lowest site.", "doubts": ["Some of these results are doubtful; see the notes after them."], "energies_eV": {"barrier for hopping, in the easiest direction": {"RPBE": 1.55}, "barrier for hopping, in any other direction": {"RPBE": 1.55}, "barrier for exchange with a surface atom": {"PBEsol": 1.246}, "adsorption energy": {"PBEsol": -4.676, "RPBE": -3.609}}, "not_found": ["r²SCAN+rVV10 has no barrier for hopping in the easiest direction, as the starts that were followed sank or reacted on the learned potential. That is no proof that DFT has no site on the surface.", "The barrier for hopping in the easiest direction isn't given in PBEsol, as PBEsol's lowest route is at its top mostly a shift of the whole reconstructed layer, and not a move of the adatom. That route's top lies 1.57 eV above the site.", "The barrier for hopping in any other direction isn't given in PBEsol, as PBEsol's lowest route is at its top mostly a shift of the whole reconstructed layer, and not a move of the adatom. That route's top lies 1.64 eV above the site.", "The adsorption energy in the rearranged structure isn't given in r²SCAN+rVV10, as the adatom seems to set off a change of the whole top layer, which the clean slab lacks."], "agreement_between_methods": ["The adsorption energy spans 1.067 eV among these 2 methods, or 26% of their mean size.", "They agree on the sign of each energy that more than one of them gives."], "rates_per_second": {"about": "At 25, 100, 250 and 400 °C, for crossing one copy of that saddle from the site that its barrier counts from, by transition-state theory with no tunnelling or recrossing. The prefactors haven't been checked against measurements, and an error of 0.1 eV in a barrier changes a rate 49-fold at 25 °C and 5.6-fold at 400 °C.", "hopping, in the easiest direction": {"prefactor": "6.2e12, 7.8e12, 1.1e13, 1.4e13 (assumed to be kT/h, so these rates may be tenfold off or more)", "RPBE": "3.9e-14, 9.0e-9, 1.3e-2, 3.5e1"}, "hopping, in any other direction": {"prefactor": "6.2e12, 7.8e12, 1.1e13, 1.4e13 (assumed to be kT/h, so these rates may be tenfold off or more)", "RPBE": "3.9e-14, 9.0e-9, 1.3e-2, 3.5e1"}, "exchange with a surface atom": {"prefactor": "6.2e12, 7.8e12, 1.1e13, 1.4e13 (assumed to be kT/h, so these rates may be tenfold off or more)", "PBEsol": "5.4e-9, 1.2e-4, 1.1e1, 6.6e3"}}, "sites_and_saddles_in_r²SCAN+rVV10": {"rearranged structure": {"nearest_neighbours_A": "1 Al at 2.44, 1 Al at 2.46, 1 Al at 2.48, 1 Al at 2.50, 1 Ni at 2.54, 1 Al at 2.61, 1 Al at 2.87", "height_over_the_clean_slab's_outermost_atom_A": -0.08, "most_displaced_atom_of_the_slab": "Al, by 2.24 Å, with its neighbours 1 Ni at 2.44, 1 Al at 2.72, 1 Al at 2.73, 1 Al at 2.76, 1 Al at 2.79, 1 Al at 2.81, 1 Al at 2.86 Å", "adatom's_Hirshfeld_moment_muB": 0.0, "change_in_the_work_function_eV": 0.03, "atoms_around_the_adatom_A": "Cu 0.00 0.00 0.00; Al 1.01 0.22 -2.21; Al -2.07 -1.31 0.14; Al 0.03 2.37 0.74; Al 0.86 -2.33 0.27; Ni -1.97 1.57 -0.34; Al 2.39 1.04 0.14; Al -1.83 0.15 -2.21; Al -0.48 -2.27 -2.14; Al -0.47 2.66 -2.05; Al 2.31 -2.34 -2.17; Al 3.71 -1.46 0.11; Al 2.34 2.67 -2.10"}}, "in_the_other_searches": {"PBEsol": {"lowest site": {"nearest_neighbours_A": "1 Al at 2.45, 1 Al at 2.48, 1 Al at 2.49, 1 Al at 2.50, 1 Ni at 2.54, 1 Al at 2.60, 1 Al at 2.93", "size_of_the_adatom's_moment_muB": 0.0}, "saddle of the easiest hop": {"nearest_neighbours_A": "1 Ni at 2.29, 1 Al at 2.46, 1 Al at 2.53, 1 Al at 2.55", "size_of_the_adatom's_moment_muB": 0.0}}, "RPBE": {"lowest site": {"nearest_neighbours_A": "1 Al at 2.53, 1 Al at 2.59, 1 Al at 2.64, 1 Al at 2.67, 1 Al at 2.71, 1 Ni at 2.71, 1 Al at 2.76", "size_of_the_adatom's_moment_muB": 0.0}, "saddle of the easiest hop": {"nearest_neighbours_A": "1 Al at 2.39, 1 Al at 2.43", "size_of_the_adatom's_moment_muB": 0.0}}}, "clean_surface": {"work_function_eV": {"r²SCAN+rVV10": 4.1, "PBEsol": 4.05, "RPBE": 3.95}, "top_layer's_d_band_centre_from_the_Fermi_level_eV": {"r²SCAN+rVV10": {"Ni": -1.69}}}, "free_atom": {"moment_muB": {"r²SCAN+rVV10": 1.0, "PBEsol": 1.0, "RPBE": 1.0}}, "notes_on_the_results": {"doubts": ["In RPBE another search's lowest site relaxed into a rearranged structure, 0.07 eV under its own. So its barriers are those of a metastable adatom.", "The search in RPBE ended with a site or path that DFT hadn't converged and that might change a barrier.", "In RPBE the routes are those of an earlier round of the search. The last round's corrected potential lost one of them, or put its site or top at a point that DFT hadn't converged, within 0.1 eV.", "RPBE converged on a lower saddle than the one given, which the search's last paths don't include, so it may have missed a lower route.", "RPBE converged on a lower minimum than the one given, which the search's last paths don't include, so it may have missed a lower site.", "The search met a structure in which the atom has gone beneath the surface, or displaced or reacted with its atoms, and which is 0.07 eV lower in RPBE. So any barriers are those of a metastable adatom, and the barrier to that structure, which wasn't calculated, may be lower.", "The clean slab takes another structure in PBEsol and RPBE than in r²SCAN+rVV10, so their values are for unlike surfaces."]}, "run_times": ["r²SCAN+rVV10 relaxation of a bulk metal in the DFT code (1 atoms): 7 s on 8 vCPUs (AMD EPYC).", "r²SCAN+rVV10 relaxation of a clean slab (64 atoms): 272 s on 16 vCPUs (AMD EPYC).", "search for sites and paths on the learned potential PET-OMat-S v1.0.0 (65 atoms): 375 s on 8 vCPUs (AMD EPYC).", "r²SCAN+rVV10 single points that steer the search in the DFT code, 2 runs (65 atoms): 24 to 46 s each on 16 vCPUs (AMD EPYC, Intel Xeon 6975P-C).", "search for sites and paths on the learned potential PET-OMAD-S v1.0.0, corrected to the DFT points so far, 17 runs (65 atoms): 104 to 3,336 s each on 8 vCPUs (AMD EPYC, Intel Xeon).", "r²SCAN+rVV10 points that settle a minimum, and its search for lower states, in the DFT code (65 atoms): 544 s on 16 vCPUs (Intel Xeon).", "r²SCAN+rVV10 single point of a clean slab, with the search for lower states, in the DFT code (64 atoms): 575 s on 16 vCPUs (Intel Xeon).", "r²SCAN+rVV10 states of a free atom in the DFT code (1 atoms): 30 s on 8 vCPUs (AMD EPYC).", "PBEsol relaxation of a bulk metal in the DFT code (1 atoms): 5 s on 8 vCPUs (AMD EPYC).", "PBEsol relaxation of a clean slab, 2 runs (64 atoms): 25 to 374 s each on 16 vCPUs (AMD EPYC, Intel Xeon).", "PBEsol single point of a clean slab, with the search for lower states, in the DFT code (64 atoms): 83 s on 16 vCPUs (AMD EPYC).", "PBEsol states of a free atom in the DFT code (1 atoms): 11 s on 8 vCPUs (AMD EPYC).", "PBEsol points that settle a minimum, and its search for lower states, in the DFT code, 8 runs (65 atoms): 68 to 287 s each on 16 vCPUs (AMD EPYC, Intel Xeon).", "PBEsol single points that steer the search in the DFT code, 27 runs (65 atoms): 15 to 134 s each on 16 vCPUs (AMD EPYC, AMD EPYC 9755, Intel Xeon, Intel Xeon 6975P-C).", "search for sites and paths on the learned potential PET-OMAD-S v1.0.0, corrected to the DFT points so far, 21 runs (65 atoms): 715 to 1,650 s each on 16 vCPUs (AMD EPYC, Intel Xeon).", "PBEsol points that settle a saddle, and its search for lower states, in the DFT code, 17 runs (65 atoms): 46 to 275 s each on 16 vCPUs (AMD EPYC, Intel Xeon).", "PBEsol single points that steer the search in the DFT code, 9 runs (65 atoms): 8 to 27 s each on one H100.", "PBEsol points that settle a minimum, and its search for lower states, in the DFT code, 4 runs (65 atoms): 22 to 57 s each on one H100.", "PBEsol points that settle a saddle, and its search for lower states, in the DFT code, 7 runs (65 atoms): 23 to 56 s each on one H100.", "RPBE relaxation of a bulk metal in the DFT code (1 atoms): 6 s on 8 vCPUs (AMD EPYC).", "RPBE relaxation of a clean slab, 2 runs (64 atoms): 11 to 410 s each on 16 vCPUs (AMD EPYC, Intel Xeon).", "RPBE single point of a clean slab, with the search for lower states, in the DFT code (64 atoms): 134 s on 16 vCPUs (AMD EPYC 9755).", "RPBE states of a free atom in the DFT code (1 atoms): 11 s on 8 vCPUs (AMD EPYC).", "RPBE points that settle a minimum, and its search for lower states, in the DFT code, 4 runs (65 atoms): 109 to 460 s each on 16 vCPUs (AMD EPYC, Intel Xeon).", "RPBE single points that steer the search in the DFT code, 7 runs (65 atoms): 29 to 103 s each on 16 vCPUs (AMD EPYC 9755, Intel Xeon).", "RPBE points that settle a saddle, and its search for lower states, in the DFT code, 6 runs (65 atoms): 51 to 241 s each on 16 vCPUs (AMD EPYC, Intel Xeon).", "RPBE single points that steer the search in the DFT code, 2 runs (65 atoms): 16 to 20 s each on one H100.", "RPBE points that settle a minimum, and its search for lower states, in the DFT code, 3 runs (65 atoms): 24 to 38 s each on one H100.", "RPBE points that settle a saddle, and its search for lower states, in the DFT code, 3 runs (65 atoms): 27 to 47 s each on one H100.", "PBEsol relaxation of a clean slab (64 atoms): 16 s on one H100.", "PBEsol single point of a clean slab, with the search for lower states, in the DFT code (64 atoms): 20 s on one H100.", "RPBE relaxation of a clean slab (64 atoms): 11 s on one H100.", "RPBE single point of a clean slab, with the search for lower states, in the DFT code (64 atoms): 41 s on one H100."]}